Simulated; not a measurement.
{"title": "Later ligand exchange, on β-Si₃N₄(0001) with 6.0 NH₂ and 6.0 NH per nm²: first SiCl₄ binds at N–H and loses Cl as HCl; and in this step the grafted group loses Cl as HCl to another N–H", "sort": "later ligand exchange", "process": "Steps of this sort occur in a precursor's half-cycle of atomic layer deposition. These molecules and this surface are one of many combinations that were calculated for comparison, and need not be a working process.", "equation": "N–H* + N–SiCl₃* → (N)₂SiCl₂* + HCl", "notation": "A star marks what is bound to the surface. The atoms before a grafted atom count the surface's hydrogens that its ligands have taken, and it may be bonded to more.", "surface": "β-Si₃N₄(0001) with 6.0 NH₂ and 6.0 NH per nm², carrying the product of N–H* + SiCl₄ → N–SiCl₃* + HCl. Its Si atom is bonded to one NH of the face's own", "molecules": ["SiCl₄, silicon tetrachloride", "HCl, hydrogen chloride"], "series": [{"series": "on several surfaces: first SiCl₄ binds at X–H and loses Cl as HCl; and in this step the grafted group loses Cl as HCl to another X–H", "what_changes": "the surface", "here": "β-Si₃N₄(0001) with 6.0 NH₂ and 6.0 NH per nm²"}, {"series": "on β-Si₃N₄(0001) with 6.0 NH₂ and 6.0 NH per nm²: first MCl₄ binds at N–H and loses Cl as HCl; and in this step the grafted group loses Cl as HCl to another N–H", "what_changes": "the central atom M", "here": "Si"}, {"series": "on β-Si₃N₄(0001) with 6.0 NH₂ and 6.0 NH per nm²: first a precursor of Si binds at N–H and loses Cl as HCl; and in this step the grafted group loses Cl as HCl to another N–H", "what_changes": "the rest of the precursor", "here": "SiCl₄"}, {"series": "on β-Si₃N₄(0001) with 6.0 NH₂ and 6.0 NH per nm²: SiCl₄ loses one Cl after another, the first as it arrives from the gas", "what_changes": "the number of ligands already lost", "here": 1}], "method": {"slab": "The slab was cut from the bulk crystal, with five atomic planes. Its lowest layers are held at the bulk's places, and their cut bonds are capped with H. Its top was annealed with the learned potential PET-MAD-S 1.6, and r²SCAN+rVV10 then chose among several forms. The cell has r²SCAN+rVV10's own lattice constants. The crystal's own narrow channels run straight through the slab, to its held back. For this record DFT relaxed all but the 60 held atoms of the slab's 162 (Si₄₆N₆₉H₄₄Cl₃), in a periodic cell of 13.16 by 13.16 Å at 120° (1.50 nm²) that is 25 Å high.", "dft": "Plane-wave PAW DFT in our DFT code, with a cutoff of 510 eV (around which the plane waves fade out), the Γ point alone, Gaussian smearing of 0.01 eV and a dipole correction. Each gas is one molecule in a box, at the same cutoff. Structures were converged on r²SCAN+rVV10's own forces, to 0.03 eV/Å unless a doubt says otherwise, by our optimiser, in which a learned potential only chooses the next point. Each energy is then a single point with a search for lower electronic states, magnetic ones included. The values in HSE06-D3(BJ), rev-vdW-DF2, RPBE and ωB97M-V are such single points on r²SCAN+rVV10's structures, and not those methods' own minima or saddles. RPBE has no dispersion term, so can put a state that dispersion binds, as it does a large adsorbed molecule, far too high.", "search": "Paths were searched with the potential PET-MAD (PET-MAD-S 1.6, learned from r²SCAN without spin), with D3(BJ) added. From 48 choices of reacting atoms it relaxed 224 poses with the bonds half made, tried to climb from 32 of them to saddles, and drove the bonds from 20 other starts, and found 37 paths, repeats included. The choices were of these sorts: at an NH bonded to two Si, with that group's own hydrogen; at an NH bonded to two Si, with the proton brought to an NH bonded to two Si; at an NH bonded to two Si, with the proton brought to an NH₂ bonded to one Si; at an NH₂ bonded to one Si, with that group's own hydrogen; at an NH₂ bonded to one Si, with the proton brought to an NH bonded to two Si; at an NH₂ bonded to one Si, with the proton brought to an NH₂ bonded to one Si. A second learned potential made 181 further searches for saddles. 8 of the lowest paths were then tried in DFT. The record gives one that runs downhill from the gas if there is one, and otherwise the lowest, preferring those without side reactions. Each saddle has a negative curvature in DFT, and was followed down on both sides. A lower path, or another reaction altogether, may exist.", "clusters": "A value “on a cluster” is the slab's in ωB97M-V, plus the named method's less ωB97M-V's on H13Cl3N4Si4, which is cut from each structure around the reacting atoms, with H on its 9 cut bonds. A gas is its own cluster. Those runs are our DFT code's, all-electron and scalar-relativistic, with the functionals in x2c-TZVPPall with added diffuse functions, and with no counterpoise correction. CCSD(T) is on restricted Hartree–Fock orbitals, with a frozen core and frozen natural orbitals, in x2c-TZVPPall, and MP2 adds the step to x2c-QZVPPall with diffuse functions, without extrapolating. Whatever the cluster leaves out, such as most of a molecule's binding by dispersion, stays the hybrid's. As a test of the cut, the change from r²SCAN+rVV10 to ωB97M-V in the barrier differs by 0.00 eV between cluster and slab, or 0% of that value.", "zero_point_terms": "They are harmonic, from the vibrations of 14 atoms at and around the reacting bonds, with all the others held. Each is for r²SCAN+rVV10's own states, and needn't suit a method whose value is between others.", "warnings": "The optimiser's points go through the program's interface for dynamics, which can warn of a trajectory's energy whenever the search jumps to an unrelated structure. A real change of electronic state at a given structure shows against its single point, and is then listed as a doubt."}, "known_errors": ["This sort of step missed our check against measurements. Against 4 measured apparent activation energies, of silanes with silica's OH and of water with Al–CH₃, with zero-point terms added, r²SCAN+rVV10 was off by 0.27 eV on average (31% of their mean size), and too low in 2. On the same structures the error was 0.26 eV (30%) in HSE06-D3(BJ), 0.28 eV (33%) in rev-vdW-DF2, 0.48 eV (56%) in RPBE. Of 5 differences over 0.3 eV between those cases, r²SCAN+rVV10 had the right sign in 3, and was off by 0.45 eV (55%) on average. One reference was measured in supercritical CO₂, and one is our slope through two measured rates. No barrier of a metal precursor, or on a nitride, was checked. As a rough test of energies, one molecule's ligand exchanges in r²SCAN+rVV10 released this share of a whole cycle's measured heat, which includes the film's condensation: 72% for Al₂O₃.", "In 97 random steps of this kind, searched with one potential, a second search with twice the tries found a path more than 0.1 eV lower, or one with no barrier, in 16, where barriers averaged 0.9 eV. Three slower ones hadn't ended, and neither search can find a mechanism that wasn't among its routes.", "On our structures, mostly of non-metals, VASP's single points repeated 133 of r²SCAN+rVV10's barriers to 0.008 eV on average (1% of their mean size), and 159 reaction energies to 0.012 eV (1%). A finer k-mesh moved such values by under 0.01 eV on average (under 1%), and by 0.17 eV at most.", "Energies are electronic ones, extrapolated to no smearing, with no zero-point, thermal or entropy terms and no spin–orbit coupling. They hold for this slab and coverage, and the slab's size wasn't varied for this case."], "reacting_bonds": {"site_and_mechanism": "at an NH bonded to two Si, with the proton brought to an NH₂ bonded to one Si (as the search began, since a pair that it drew together doesn't meet on the path)", "bonds_to_form": ["Si159–N104"], "bonds_to_break": ["N104–H128", "Si159–Cl160"], "pairs_that_the_search_drew_together": ["H128–Cl160", "H128–N141"]}, "outcome": "Two saddles were found on the path.", "values": [{"quantity": "barrier", "definition": "The energy of saddle 2 less that of the surface before the step. It's the path's largest rise from a minimum to a later saddle.", "eV": {"r²SCAN+rVV10": 1.96, "CCSD(T) on a cluster": 2.16, "HSE06-D3(BJ)": 1.92, "rev-vdW-DF2": 1.86, "RPBE": 2.53, "ωB97M-V": 2.1}, "agreement": "The slab's 4 methods with dispersion span 0.24 eV, or 12% of r²SCAN+rVV10's value.", "zero_point_term_to_add_eV": {"r²SCAN+rVV10": -0.09}}, {"quantity": "reverse barrier", "definition": "The energy of saddle 2 less that of the path's end. It's the largest such rise on the way back from the path's end.", "eV": {"r²SCAN+rVV10": 1.64, "CCSD(T) on a cluster": 1.77, "HSE06-D3(BJ)": 1.67, "rev-vdW-DF2": 1.5, "RPBE": 1.71, "ωB97M-V": 1.75}, "agreement": "The slab's 4 methods with dispersion span 0.25 eV, or 15% of r²SCAN+rVV10's value.", "zero_point_term_to_add_eV": {"r²SCAN+rVV10": -0.1}}, {"quantity": "reaction energy", "definition": "The energy of the products apart less that of the surface before the step. It's negative where the step releases energy. The surface after was relaxed from this path's end, and may not be in its lowest form.", "eV": {"r²SCAN+rVV10": 1.23, "CCSD(T) on a cluster": 1.09, "HSE06-D3(BJ)": 1.19, "rev-vdW-DF2": 1.22, "RPBE": 1.27, "ωB97M-V": 1.1}, "agreement": "The slab's 4 methods with dispersion agree on the sign, and span 0.13 eV, or 11% of r²SCAN+rVV10's value. RPBE, without dispersion, has the same sign as r²SCAN+rVV10.", "zero_point_term_to_add_eV": {"r²SCAN+rVV10": -0.15}}, {"quantity": "reaction energy before anything leaves", "definition": "The energy of the path's end less that of the surface before the step. At the path's end the acid is a salt, with its proton on N141, 3.3 Å from the halide.", "eV": {"r²SCAN+rVV10": 0.32, "CCSD(T) on a cluster": 0.38, "HSE06-D3(BJ)": 0.25, "rev-vdW-DF2": 0.36, "RPBE": 0.82, "ωB97M-V": 0.34}, "agreement": "The slab's 4 methods with dispersion agree on the sign, and span 0.11 eV, or 34% of r²SCAN+rVV10's value. RPBE, without dispersion, has the same sign as r²SCAN+rVV10.", "zero_point_term_to_add_eV": {"r²SCAN+rVV10": 0.01}}, {"quantity": "desorption energy of what leaves", "definition": "The energy of the products apart less that of the path's end. It includes the surface's relaxation afterwards, and no barrier to it was searched for. At the path's end the acid is a salt, with its proton on N141, 3.3 Å from the halide.", "eV": {"r²SCAN+rVV10": 0.9, "CCSD(T) on a cluster": 0.71, "HSE06-D3(BJ)": 0.95, "rev-vdW-DF2": 0.86, "RPBE": 0.46, "ωB97M-V": 0.75}, "agreement": "The slab's 4 methods with dispersion agree on the sign, and span 0.20 eV, or 22% of r²SCAN+rVV10's value. RPBE, without dispersion, has the same sign as r²SCAN+rVV10.", "zero_point_term_to_add_eV": {"r²SCAN+rVV10": -0.16}}], "rate_constants": {"about": "log₁₀ of rates in s⁻¹ over one saddle at one site, by harmonic transition-state theory. Each takes its method's energies, and r²SCAN+rVV10's quantum vibrations of the atoms that the zero-point terms cover, with those under 50 cm⁻¹ raised to that. The spread is that of the methods with dispersion. It isn't the whole error, since tunnelling, other paths, anharmonic motion and the other atoms' entropy are left out. None is given where a barrier is too low for the theory, or from a molecule that the method binds by under 3kT. They haven't been checked against measurements, and aren't rates of growth or etching.", "tables": [{"of": "From the surface before the step over saddle 2.", "rates": [{"celsius": 100, "log10_per_second": {"r²SCAN+rVV10": -13.4, "CCSD(T) on a cluster": -16.0, "HSE06-D3(BJ)": -12.8, "rev-vdW-DF2": -12.0, "RPBE": -21.1, "ωB97M-V": -15.2}, "spread_in_decades": 4.0}, {"celsius": 200, "log10_per_second": {"r²SCAN+rVV10": -8.1, "CCSD(T) on a cluster": -10.1, "HSE06-D3(BJ)": -7.6, "rev-vdW-DF2": -7.0, "RPBE": -14.1, "ωB97M-V": -9.5}, "spread_in_decades": 3.1}, {"celsius": 300, "log10_per_second": {"r²SCAN+rVV10": -4.6, "CCSD(T) on a cluster": -6.3, "HSE06-D3(BJ)": -4.2, "rev-vdW-DF2": -3.7, "RPBE": -9.6, "ωB97M-V": -5.8}, "spread_in_decades": 2.6}, {"celsius": 400, "log10_per_second": {"r²SCAN+rVV10": -2.2, "CCSD(T) on a cluster": -3.6, "HSE06-D3(BJ)": -1.8, "rev-vdW-DF2": -1.4, "RPBE": -6.4, "ωB97M-V": -3.2}, "spread_in_decades": 2.2}]}, {"of": "Backwards from the path's end over saddle 2. The molecule can desorb instead, so this doesn't rank gases by how readily they react.", "rates": [{"celsius": 100, "log10_per_second": {"r²SCAN+rVV10": -8.6, "CCSD(T) on a cluster": -10.4, "HSE06-D3(BJ)": -9.0, "rev-vdW-DF2": -6.8, "RPBE": -9.5, "ωB97M-V": -10.1}, "spread_in_decades": 3.6}, {"celsius": 200, "log10_per_second": {"r²SCAN+rVV10": -4.2, "CCSD(T) on a cluster": -5.6, "HSE06-D3(BJ)": -4.5, "rev-vdW-DF2": -2.7, "RPBE": -4.9, "ωB97M-V": -5.4}, "spread_in_decades": 2.9}, {"celsius": 300, "log10_per_second": {"r²SCAN+rVV10": -1.3, "CCSD(T) on a cluster": -2.4, "HSE06-D3(BJ)": -1.5, "rev-vdW-DF2": -0.1, "RPBE": -1.9, "ωB97M-V": -2.3}, "spread_in_decades": 2.3}, {"celsius": 400, "log10_per_second": {"r²SCAN+rVV10": 0.8, "CCSD(T) on a cluster": -0.2, "HSE06-D3(BJ)": 0.5, "rev-vdW-DF2": 1.8, "RPBE": 0.2, "ωB97M-V": -0.1}, "spread_in_decades": 2.0}]}]}, "notes": ["A separate search over sites and conformers found no product of this equation alone that lies more than 0.05 eV below this path's."], "states": {"about": "All of these are r²SCAN+rVV10's, unless a key names another method. An atom's number is its place in the cell, and a bonded neighbour is any atom within about 1.3 times the sum of the covalent radii, which at a saddle can be a mere contact. Energies count from the surface before the step, with any arriving gas far away. An imaginary wavenumber is from DFT's curvature along a direction that the optimiser's model gave, so its size is a lower limit. Stiff vibrations are the harmonic ones above 1300 cm⁻¹, of the atoms around the reacting bonds alone. A slab's gap and edges are those of the whole thin slab at its k-points, surface states and underside included, so they aren't the material's own. Where a molecule has no bound empty level, its LUMO is a state of its box. The dipole is the whole cell's, and is positive where its positive end is on top.", "in_order": [{"state": "the surface before the step", "is": "a minimum", "energy_eV": 0.0, "lengths_Å": {"Si159–N104": 3.98, "N104–H128": 1.03, "Si159–Cl160": 2.05, "H128–Cl160": 3.6, "H128–N141": 2.11}, "stiff_vibrations_per_cm": [1538, 3003, 3312, 3532, 3633], "bonded_neighbours_Å": {"N104": "H128 1.03, Si68 1.72, Si91 1.72", "H128": "N104 1.03", "N141": "H147 1.01, H145 1.01, Si88 1.73", "Si159": "N134 1.66, Cl160 2.05, Cl161 2.05, Cl162 2.05", "Cl160": "Si159 2.05"}, "bader_charges_e": {"N104": -2.02, "H128": 0.42, "N141": -1.57, "Si159": 3.08, "Cl160": -0.78}, "gap_eV": {"r²SCAN+rVV10": 3.91, "HSE06-D3(BJ)": 4.47}, "band_edges_from_the_vacuum_eV": {"r²SCAN+rVV10": {"highest_filled": -4.88, "lowest_empty": -0.97}, "HSE06-D3(BJ)": {"highest_filled": -5.48, "lowest_empty": -1.0}}, "dipole_e_Å": 0.24}, {"state": "the path's start", "is": "a minimum", "energy_eV": 0.0, "lengths_Å": {"Si159–N104": 3.98, "N104–H128": 1.03, "Si159–Cl160": 2.05, "H128–Cl160": 3.59, "H128–N141": 2.11}}, {"state": "saddle 1", "is": "a saddle", "energy_eV": 1.92, "lengths_Å": {"Si159–N104": 2.33, "N104–H128": 1.04, "Si159–Cl160": 2.17, "H128–Cl160": 2.85, "H128–N141": 2.05}, "angles_deg": {"H128–N104–Si159": 84, "Cl160–Si159–N104": 89}, "imaginary_wavenumber_per_cm": 103, "stiff_vibrations_per_cm": [1526, 3078, 3494, 3531, 3634], "bonded_neighbours_Å": {"N104": "H128 1.04, Si91 1.81, Si68 1.84, Si159 2.33", "H128": "N104 1.04", "N141": "H145 1.01, H147 1.01, Si88 1.70", "Si159": "N134 1.71, N104 2.33, Cl161 2.10, Cl162 2.14, Cl160 2.17", "Cl160": "Si159 2.17"}, "bader_charges_e": {"N104": -1.97, "H128": 0.42, "N141": -1.63, "Si159": 2.96, "Cl160": -0.74}, "gap_eV": {"r²SCAN+rVV10": 3.17, "HSE06-D3(BJ)": 4.02}, "dipole_e_Å": -0.11}, {"state": "intermediate 1", "is": "a minimum", "energy_eV": 1.82, "lengths_Å": {"Si159–N104": 1.96, "N104–H128": 1.06, "Si159–Cl160": 2.31, "H128–Cl160": 2.93, "H128–N141": 1.95}}, {"state": "saddle 2", "is": "a saddle", "energy_eV": 1.96, "lengths_Å": {"Si159–N104": 1.88, "N104–H128": 1.27, "Si159–Cl160": 2.43, "H128–Cl160": 2.87, "H128–N141": 1.42}, "angles_deg": {"H128–N104–Si159": 89, "Cl160–Si159–N104": 95}, "imaginary_wavenumber_per_cm": 1073, "stiff_vibrations_per_cm": [1498, 1509, 1617, 3364, 3470, 3533], "bonded_neighbours_Å": {"N104": "H128 1.27, Si91 1.83, Si159 1.88, Si68 1.90", "H128": "N104 1.27", "N141": "H147 1.01, H145 1.02, Si88 1.72", "Si159": "N134 1.73, N104 1.88, Cl161 2.12, Cl162 2.14, Cl160 2.43", "Cl160": "Si159 2.43"}, "bader_charges_e": {"N104": -2.19, "H128": 0.47, "N141": -1.6, "Si159": 3.01, "Cl160": -0.72}, "gap_eV": {"r²SCAN+rVV10": 3.89, "HSE06-D3(BJ)": 4.7}, "dipole_e_Å": -0.33}, {"state": "the path's end", "is": "a minimum", "energy_eV": 0.32, "lengths_Å": {"Si159–N104": 1.72, "N104–H128": 3.0, "Si159–Cl160": 4.19, "H128–Cl160": 3.26, "H128–N141": 1.02}, "stiff_vibrations_per_cm": [1426, 1521, 1610, 2200, 3370, 3498, 3579], "bonded_neighbours_Å": {"N104": "Si159 1.72, Si91 1.77, Si68 1.81", "H128": "N141 1.02", "N141": "H147 1.02, H128 1.02, H145 1.10, Si88 1.80", "Si159": "N134 1.67, N104 1.72, Cl161 2.05, Cl162 2.10", "Cl160": "none"}, "bader_charges_e": {"N104": -2.38, "H128": 0.45, "N141": -1.45, "Si159": 3.11, "Cl160": -0.78}, "gap_eV": {"r²SCAN+rVV10": 4.31, "HSE06-D3(BJ)": 4.95}, "dipole_e_Å": -0.54}, {"state": "the surface after the step", "is": "a minimum", "lengths_Å": {"Si159–N104": 1.71}, "stiff_vibrations_per_cm": [1561, 3559, 3568, 3661], "bonded_neighbours_Å": {"N104": "Si159 1.71, Si91 1.77, Si68 1.79", "N141": "H145 1.01, H147 1.01, Si88 1.71", "Si159": "N134 1.67, N104 1.71, Cl161 2.08, Cl162 2.08"}, "bader_charges_e": {"N104": -2.39, "N141": -1.58, "Si159": 3.12}, "gap_eV": {"r²SCAN+rVV10": 3.99, "HSE06-D3(BJ)": 4.52}, "band_edges_from_the_vacuum_eV": {"r²SCAN+rVV10": {"highest_filled": -4.76, "lowest_empty": -0.76}, "HSE06-D3(BJ)": {"highest_filled": -5.35, "lowest_empty": -0.83}}, "dipole_e_Å": 0.33}, {"state": "the leaving gas", "is": "a molecule of HCl", "lengths_Å": {"H128–Cl160": 1.28}, "stiff_vibrations_per_cm": [2971], "bonded_neighbours_Å": {"H128": "Cl160 1.28", "Cl160": "H128 1.28"}, "bader_charges_e": {"H128": 0.29, "Cl160": -0.29}, "homo_lumo_gap_eV": {"r²SCAN+rVV10": 7.77, "HSE06-D3(BJ)": 8.29}}]}, "structures": {"about": "Positions in Å of the reacting groups and the atoms that hold them, with the vacuum along +z. The slab is periodic in its plane, so two bonded atoms may be printed a cell apart. The minima and saddles are r²SCAN+rVV10's.", "the path's start": "Si68 2.68 7.40 11.55; Si88 3.90 4.02 13.02; Si91 1.14 5.15 13.02; N104 2.20 6.51 12.94; H128 3.01 6.36 13.55; N134 1.97 8.84 14.38; N141 4.33 4.94 14.41; H145 3.86 4.69 15.27; H147 5.30 5.15 14.57; Si159 2.02 9.02 16.02; Cl160 2.03 7.17 16.91; Cl161 0.43 10.07 16.80; Cl162 3.69 9.99 16.71", "saddle 1": "Si68 2.66 7.42 11.62; Si88 3.92 4.00 13.00; Si91 1.10 5.14 13.07; N104 2.18 6.59 13.20; H128 3.09 6.21 13.53; N134 2.20 9.05 14.37; N141 4.48 4.92 14.32; H145 4.09 4.75 15.24; H147 5.46 5.14 14.34; Si159 2.11 7.61 15.29; Cl160 2.26 5.64 16.20; Cl161 0.26 7.92 16.25; Cl162 3.75 8.22 16.51", "saddle 2": "Si68 2.66 7.41 11.65; Si88 3.87 3.99 12.93; Si91 1.08 5.12 13.08; N104 2.21 6.55 13.29; H128 3.28 5.98 13.68; N134 2.16 9.03 14.34; N141 4.26 5.10 14.19; H145 3.90 4.91 15.12; H147 5.21 5.45 14.19; Si159 2.13 7.42 14.96; Cl160 2.20 5.37 16.27; Cl161 0.32 7.70 16.04; Cl162 4.00 7.75 15.95", "the path's end": "Si68 2.64 7.41 11.63; Si88 3.88 3.95 12.93; Si91 1.11 5.13 13.05; N104 2.07 6.62 13.15; H128 4.49 5.60 14.62; N134 2.09 9.09 14.36; N141 4.54 4.59 14.49; H145 3.93 4.19 15.31; H147 5.52 4.35 14.58; Si159 2.21 7.45 14.65; Cl160 2.65 3.76 16.59; Cl161 0.93 7.06 16.20; Cl162 4.06 7.36 15.65"}, "run_times": ["search for the lowest product with the learned potential PET-MAD and D3(BJ), 2 runs (162 to 164 atoms): 559 to 602 s each on 16 vCPUs (AMD EPYC, Intel Xeon).", "first guesses at the step's saddles with the learned potential PET-MAD and D3(BJ), 2 runs (162 to 164 atoms): 548 to 893 s each on 16 vCPUs (AMD EPYC, Intel Xeon).", "relaxations with a learned potential, and not DFT, 2 runs (160 to 162 atoms): 25 to 29 s each on one shared H100.", "checks of the proposed structures with the learned potential PET-MAD and D3(BJ), 3 runs (162 to 164 atoms): 32 to 248 s each on 8 vCPUs (AMD EPYC, Intel Xeon).", "r²SCAN+rVV10 relaxation in our DFT code, with the learned potential PET-MAD choosing the steps, 9 runs (159 to 162 atoms): 33 to 103 s each on 16 vCPUs (AMD EPYC).", "r²SCAN+rVV10 single point in our DFT code, with a search for lower electronic states, 14 runs (159 to 162 atoms): 46 to 101 s each on 16 vCPUs (AMD EPYC, Intel Xeon).", "r²SCAN+rVV10 relaxation of a molecule in our DFT code, with the learned potential PET-MAD choosing the steps, 2 runs (2 to 5 atoms): 17 to 22 s each on 8 vCPUs (AMD EPYC).", "r²SCAN+rVV10 single point of a molecule in our DFT code, with a search for lower electronic states, 2 runs (2 to 5 atoms): 17 to 18 s each on 8 vCPUs (AMD EPYC).", "search for the step's paths with the learned potential PET-MAD and D3(BJ) (162 atoms): 11,202 s on 16 vCPUs (AMD EPYC).", "searches for saddles and their ends with a learned potential, and not DFT, 3 runs (162 atoms): 40 to 348 s each on one shared H100.", "turning groups about their bonds, with no energies: 4 s on 4 vCPUs (AMD EPYC).", "r²SCAN+rVV10 search for saddles and their ends in our DFT code, with the learned potential PET-MAD choosing the steps (162 atoms): 1,537 s on 16 vCPUs (AMD EPYC).", "rev-vdW-DF2 single point of a molecule in our DFT code, with a search for lower electronic states (2 atoms): 17 s on 8 vCPUs (AMD EPYC).", "RPBE single point of a molecule in our DFT code, with a search for lower electronic states (2 atoms): 10 s on 8 vCPUs (AMD EPYC).", "HSE06-D3(BJ) single point of a molecule in our DFT code, with a search for lower electronic states (2 atoms): 16 s on 8 vCPUs (AMD EPYC).", "ωB97M-V single point of a molecule in our DFT code, with a search for lower electronic states (2 atoms): 44 s on 8 vCPUs (AMD EPYC).", "rev-vdW-DF2 single point in our DFT code, with a search for lower electronic states (162 atoms): 51 s on 16 vCPUs (AMD EPYC).", "RPBE single point in our DFT code, with a search for lower electronic states (162 atoms): 29 s on 16 vCPUs (AMD EPYC).", "HSE06-D3(BJ) single point in our DFT code, with a search for lower electronic states (162 atoms): 16 s on one H200.", "ωB97M-V single point in our DFT code, with a search for lower electronic states (162 atoms): 24 s on one H200.", "rev-vdW-DF2 single points on 4 structures in our DFT code, with a search for lower electronic states (162 atoms): 146 s on 16 vCPUs (AMD EPYC).", "RPBE single points on 4 structures in our DFT code, with a search for lower electronic states (162 atoms): 116 s on 16 vCPUs (AMD EPYC).", "HSE06-D3(BJ) single points on 4 structures in our DFT code, with a search for lower electronic states (162 atoms): 61 s on one H200.", "ωB97M-V single points on 4 structures in our DFT code, with a search for lower electronic states (162 atoms): 97 s on one H200.", "r²SCAN+rVV10 force constants by finite differences in our DFT code, 5 runs (160 to 162 atoms): 584 to 686 s each on 16 vCPUs (AMD EPYC).", "r²SCAN+rVV10 force constants by finite differences in our DFT code (2 atoms): 33 s on 8 vCPUs (AMD EPYC).", "single points of a molecule or a capped cluster in HSE06-D3(BJ), ωB97M-V, r²SCAN+rVV10, in a triple-zeta basis, in our DFT code, 6 runs (2 to 24 atoms): 5 to 37 s each on 8 vCPUs (AMD EPYC).", "CCSD(T) of a molecule or a capped cluster in a triple-zeta basis, with MP2 in a quadruple-zeta one, in our DFT code, 5 runs (22 to 24 atoms): 93 to 180 s each on 32 vCPUs (AMD EPYC, Intel Xeon).", "CCSD(T) of a molecule or a capped cluster in a triple-zeta basis, with MP2 in a quadruple-zeta one, in our DFT code (2 atoms): 4 s on 8 vCPUs (AMD EPYC)."]}